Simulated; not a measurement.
{"material": "amorphous SiO₂/largely crystalline HfO₂ with an oxide layer of 75% Be and 25% Ga", "family": "dipole layers between amorphous silica and largely crystalline hafnia", "design": {"dopant": "Ga", "codopant": "Be", "share": 75}, "added_cations_1e14_per_cm2": {"Be": 5.44, "Ga": 1.81}, "method": "Learned potentials made this structure. NEP89 quenched the two films, and PET-MAD relaxed them, and then, with every mass set to 25 u, melted the middle of the stack at 5000 K, held it at 3200 K for 4.5 ps, cooled it to 1400 K in 9 ps and then to 100 K, and relaxed it. r²SCAN at 500 eV (PAW, Γ point, dipole correction) then relaxed it for up to 12 steps, towards 0.12 eV/Å. Atoms tagged 0 stayed where the potentials put them, and those tagged 2 moved as one body. The undoped stacks' and crystalline oxides' values were calculated beforehand in the DFT code, with the same PAW files. A threshold shift is the vacuum step of a blank, which is the same stack with a layer of HfO₂, less this stack's.", "check_against_measurements": "This method missed its check: for six elements, differences between mean shifts were 0.32 V off, where 0.25 was allowed and predicting no change gives 0.44. That supports a large change's direction, and not its size. The other quantities are unchecked. No measured shift was compared for Be. No measured shift was compared for Ga.", "limits": "There is no silicon channel, gate metal or fixed charge, and the layer was put at the interface by hand. The potentials have no explicit long-range electrostatics. PET-MAD's energies favour large dipoles more than r²SCAN's do, so it probably exaggerates differences between layers. The slab's free faces can set its gap. The melt's height is fixed by an assumed volume for each oxide, which the added thickness mostly repeats.", "note": "This is one small glass. Its step scatters from glass to glass by 0.6 to 1.2 V, depending on the layer, so only the mean of many is a prediction. A state's shares are as the DFT code divides it among the atoms, and another division would give other shares.", "zero_of_the_shifts": "The blank only adds HfO₂ to HfO₂, which should shift nothing, yet its vacuum step lies 0.26 ± 0.05 V from that of the stack with no layer, for an unknown cause. So the zero of these shifts is unsure by about that much, and those from the blank were mostly more negative than the measured ones.", "threshold_shift_of_all_cells_V": {"mean": 0.144, "standard_error": 0.078, "cells": 127, "mean_from_the_stack_with_no_layer": 0.412}, "r2SCAN": {"vacuum_step_hafnia_less_silica_eV": -1.209, "slab_gap_eV": 3.937, "highest_filled_state_shares": {"O": 0.95, "Si": 0.0, "Hf": 0.05, "Be": 0.0, "Ga": 0.0}, "lowest_empty_state_shares": {"O": 0.4, "Si": 0.0, "Hf": 0.6, "Be": 0.0, "Ga": 0.0}, "threshold_shift_V": -0.466, "largest_force_left_eV_per_angstrom": 0.084, "dopants": {"Be": {"effective_coordination_number": 3.2, "oxygen_bond_angstrom": 1.583, "share_of_its_oxygens_on_Si": 0.59, "share_of_its_oxygens_on_Hf": 0.65}, "Ga": {"effective_coordination_number": 3.92, "oxygen_bond_angstrom": 1.864, "share_of_its_oxygens_on_Si": 0.25, "share_of_its_oxygens_on_Hf": 0.75}}, "Si_O_Si_bridges": 41, "oxygens_on_one_Si": 14, "O_O_bonds": 0}, "structure_from_the_learned_potentials": {"cell_angstrom": [10.5, 10.5, 28.0], "elements": "O O O Si O O O Si Si Si O O O O Si O O O O O O O O O O Si Si O O O Si Si O Si O O Si O O O Si Si Si O Si O O Si O O O O O O O O Si O Si O O Si Si O Si O Si Si O Si O O O Hf O O Hf O O Hf O O O Hf O O Hf Hf Hf O O Hf Hf O O O Hf Hf O O O O O O O Hf O Hf Hf Hf O O O O O O O Hf O O Hf O O Hf O Hf O O O Hf Hf O Hf O O O O O O O O Hf Hf O O O Be O Ga O Be Be O Ga Be O Be O Be O O", "tags": "10011101101011011000001010011010111000100000101001110010001011000011011122122111111212222111221121222212211112121222111122112111111121211222212111111111111111111", "positions_angstrom": [[7.761, 3.624, 11.99], [8.244, 7.063, 5.16], [1.873, 1.411, 6.979], [3.311, 8.63, 15.933], [2.137, 8.036, 16.928], [2.321, 6.347, 10.196], [1.326, 9.439, 7.248], [6.872, 6.356, 10.833], [10.12, 2.748, 9.604], [7.905, 9.722, 8.455], [0.835, 4.615, 11.675], [9.821, 8.393, 6.438], [5.961, 7.631, 10.638], [9.613, 5.725, 13.578], [4.308, 3.884, 6.368], [2.192, 2.847, 12.615], [5.802, 3.271, 10.001], [9.495, 9.501, 8.785], [7.973, 9.884, 5.244], [5.726, 4.216, 5.645], [7.394, 2.097, 5.512], [3.8, 10.243, 7.473], [2.042, 6.317, 12.994], [7.485, 3.846, 7.561], [7.367, 5.798, 9.407], [7.238, 3.66, 5.948], [0.405, 1.994, 6.728], [1.186, 2.722, 9.985], [6.002, 5.261, 11.775], [1.698, 5.361, 7.715], [2.343, 1.276, 13.144], [2.68, 9.256, 8.096], [3.376, 3.912, 10.505], [3.048, 9.739, 10.98], [9.383, 1.954, 10.863], [7.784, 0.582, 7.574], [1.443, 4.853, 6.184], [3.001, 4.612, 5.674], [5.347, 2.745, 12.585], [8.394, 4.509, 5.17], [8.338, 4.94, 8.419], [3.43, 1.327, 7.368], [1.965, 6.646, 8.654], [0.536, 7.417, 8.711], [6.088, 9.23, 10.946], [4.382, 4.26, 7.972], [9.36, 4.176, 9.435], [0.031, 8.687, 7.841], [7.431, 8.528, 7.416], [2.291, 9.759, 9.562], [2.594, 0.556, 11.741], [6.656, 9.528, 12.394], [0.649, 3.451, 6.091], [0.347, 5.81, 5.381], [7.068, 9.843, 9.799], [4.195, 2.248, 6.281], [9.213, 5.822, 5.696], [9.158, 5.789, 7.323], [6.129, 3.63, 11.526], [9.852, 1.128, 5.848], [2.565, 8.428, 11.74], [1.918, 3.559, 11.15], [8.248, 0.815, 6.02], [3.086, 7.684, 8.035], [8.273, 8.459, 6.001], [10.147, 2.132, 8.124], [1.726, 7.045, 11.567], [4.31, 3.345, 9.312], [3.798, 1.894, 8.841], [8.847, 2.392, 12.333], [0.157, 7.357, 11.496], [4.627, 9.828, 10.715], [9.274, 1.09, 20.564], [5.351, 9.927, 21.265], [4.52, 7.746, 16.641], [4.077, 2.784, 22.463], [5.55, 6.248, 20.953], [2.326, 9.727, 18.926], [9.66, 7.995, 20.252], [3.937, 4.222, 18.336], [9.86, 2.877, 13.486], [7.136, 7.836, 17.365], [3.717, 10.202, 16.41], [2.97, 7.81, 22.209], [5.686, 1.496, 15.562], [1.182, 4.46, 20.77], [5.444, 2.714, 20.922], [7.904, 1.048, 22.101], [0.513, 6.457, 20.752], [10.494, 1.417, 16.191], [8.164, 2.184, 17.533], [6.44, 3.017, 16.861], [2.73, 4.463, 22.072], [3.531, 9.765, 22.658], [9.035, 3.893, 20.319], [7.37, 7.053, 19.883], [0.112, 2.658, 21.03], [8.976, 8.275, 15.036], [6.15, 8.196, 21.754], [6.999, 6.035, 22.45], [3.936, 4.368, 20.427], [6.465, 4.433, 20.546], [7.383, 4.795, 17.451], [8.864, 9.569, 22.063], [1.276, 8.405, 21.3], [0.926, 6.255, 17.202], [9.891, 5.972, 18.801], [3.689, 0.469, 18.514], [9.099, 4.03, 18.321], [8.125, 7.669, 21.624], [7.104, 3.66, 14.758], [9.273, 2.717, 22.582], [1.375, 3.077, 14.991], [1.599, 2.793, 22.635], [1.701, 6.219, 22.514], [1.254, 0.802, 21.094], [4.992, 9.567, 19.023], [8.754, 7.772, 18.411], [8.07, 6.562, 11.906], [7.223, 6.676, 14.922], [10.362, 9.898, 20.501], [4.004, 7.838, 20.551], [8.505, 9.873, 15.956], [0.93, 4.653, 13.768], [6.288, 0.104, 22.84], [6.024, 6.37, 16.846], [9.772, 7.409, 16.678], [0.894, 0.681, 13.707], [4.855, 6.168, 18.669], [3.464, 7.944, 18.613], [7.692, 5.266, 13.664], [1.357, 6.035, 15.228], [8.036, 4.361, 21.948], [5.373, 2.676, 18.591], [6.567, 0.986, 20.536], [1.87, 6.779, 19.114], [9.146, 9.525, 13.318], [6.798, 2.8, 22.431], [9.429, 6.094, 21.96], [3.954, 0.988, 20.587], [4.155, 6.076, 22.472], [1.186, 2.902, 17.033], [2.83, 1.184, 22.233], [0.174, 2.687, 18.791], [10.298, 4.434, 16.774], [9.504, 9.796, 18.551], [7.901, 10.21, 12.853], [7.807, 1.3, 13.013], [6.338, 2.116, 13.959], [3.025, 8.323, 14.442], [1.752, 7.363, 14.297], [0.164, 9.728, 13.639], [3.532, 1.124, 14.164], [9.165, 0.576, 17.175], [9.606, 6.598, 12.158], [0.428, 8.396, 14.393], [0.271, 1.899, 14.651], [4.98, 4.478, 16.598], [4.286, 0.751, 15.368], [2.942, 2.287, 17.87], [2.239, 4.696, 17.492]]}, "structure_after_r2SCAN": {"cell_angstrom": [10.5, 10.5, 28.0], "elements": "O O O Si O O O Si Si Si O O O O Si O O O O O O O O O O Si Si O O O Si Si O Si O O Si O O O Si Si Si O Si O O Si O O O O O O O O Si O Si O O Si Si O Si O Si Si O Si O O O Hf O O Hf O O Hf O O O Hf O O Hf Hf Hf O O Hf Hf O O O Hf Hf O O O O O O O Hf O Hf Hf Hf O O O O O O O Hf O O Hf O O Hf O Hf O O O Hf Hf O Hf O O O O O O O O Hf Hf O O O Be O Ga O Be Be O Ga Be O Be O Be O O", "tags": "10011101101011011000001010011010111000100000101001110010001011000011011122122111111212222111221121222212211112121222111122112111111121211222212111111111111111111", "positions_angstrom": [[7.846, 3.657, 11.983], [8.244, 7.063, 5.16], [1.873, 1.411, 6.979], [3.532, 8.686, 15.93], [2.391, 8.093, 16.96], [2.354, 6.322, 10.176], [1.326, 9.439, 7.248], [6.942, 6.392, 10.833], [10.146, 2.764, 9.603], [7.905, 9.722, 8.455], [0.916, 4.645, 11.702], [9.821, 8.393, 6.438], [6.03, 7.674, 10.687], [9.732, 5.778, 13.57], [4.308, 3.884, 6.368], [2.274, 2.831, 12.588], [5.849, 3.279, 9.998], [9.495, 9.501, 8.785], [7.973, 9.884, 5.244], [5.726, 4.216, 5.645], [7.394, 2.097, 5.512], [3.8, 10.243, 7.473], [2.172, 6.346, 12.994], [7.485, 3.846, 7.561], [7.384, 5.83, 9.392], [7.238, 3.66, 5.948], [0.405, 1.994, 6.728], [1.217, 2.785, 9.963], [6.082, 5.292, 11.764], [1.698, 5.361, 7.715], [2.44, 1.283, 13.156], [2.68, 9.256, 8.096], [3.428, 3.918, 10.509], [3.125, 9.74, 10.965], [9.461, 1.976, 10.893], [7.784, 0.582, 7.574], [1.443, 4.853, 6.184], [3.001, 4.612, 5.674], [5.439, 2.798, 12.597], [8.394, 4.509, 5.17], [8.338, 4.94, 8.419], [3.43, 1.327, 7.368], [1.965, 6.646, 8.654], [0.536, 7.417, 8.711], [6.143, 9.277, 10.973], [4.382, 4.26, 7.972], [9.361, 4.18, 9.436], [0.031, 8.687, 7.841], [7.431, 8.528, 7.416], [2.322, 9.764, 9.57], [2.626, 0.508, 11.773], [6.729, 9.598, 12.407], [0.649, 3.451, 6.091], [0.347, 5.81, 5.381], [7.108, 9.87, 9.811], [4.195, 2.248, 6.281], [9.213, 5.822, 5.696], [9.158, 5.789, 7.323], [6.212, 3.662, 11.516], [9.852, 1.128, 5.848], [2.758, 8.381, 11.695], [1.971, 3.572, 11.151], [8.248, 0.815, 6.02], [3.086, 7.684, 8.035], [8.273, 8.459, 6.001], [10.147, 2.132, 8.124], [1.838, 7.051, 11.562], [4.347, 3.339, 9.314], [3.798, 1.894, 8.841], [8.932, 2.433, 12.363], [0.28, 7.41, 11.508], [4.697, 9.896, 10.699], [9.567, 1.194, 20.584], [5.644, 10.031, 21.285], [4.773, 7.822, 16.612], [4.37, 2.888, 22.482], [5.843, 6.352, 20.972], [2.624, 9.819, 18.947], [9.952, 8.099, 20.273], [4.176, 4.312, 18.358], [9.944, 2.925, 13.516], [7.433, 7.873, 17.35], [3.923, 10.257, 16.417], [3.263, 7.914, 22.229], [5.799, 1.6, 15.595], [1.475, 4.564, 20.789], [5.737, 2.818, 20.942], [8.197, 1.152, 22.12], [0.806, 6.561, 20.772], [10.699, 1.501, 16.228], [8.39, 2.268, 17.562], [6.669, 3.098, 16.877], [3.023, 4.567, 22.092], [3.824, 9.869, 22.677], [9.329, 3.999, 20.344], [7.651, 7.155, 19.902], [0.405, 2.762, 21.049], [9.119, 8.33, 15.114], [6.443, 8.3, 21.774], [7.292, 6.139, 22.47], [4.23, 4.472, 20.446], [6.758, 4.537, 20.565], [7.63, 4.858, 17.457], [9.157, 9.673, 22.082], [1.569, 8.509, 21.319], [1.181, 6.331, 17.228], [10.165, 6.065, 18.829], [3.98, 0.567, 18.528], [9.349, 4.118, 18.344], [8.418, 7.773, 21.644], [7.238, 3.741, 14.753], [9.566, 2.821, 22.602], [1.525, 3.149, 14.984], [1.892, 2.897, 22.654], [1.994, 6.323, 22.533], [1.547, 0.906, 21.114], [5.278, 9.667, 19.021], [9.032, 7.874, 18.44], [8.181, 6.576, 11.866], [7.416, 6.747, 14.916], [10.655, 10.002, 20.521], [4.297, 7.942, 20.571], [8.697, 9.945, 16.034], [1.052, 4.73, 13.788], [6.581, 0.208, 22.86], [6.266, 6.441, 16.866], [10.037, 7.504, 16.708], [0.988, 0.733, 13.753], [5.128, 6.264, 18.681], [3.744, 8.034, 18.63], [7.814, 5.331, 13.645], [1.526, 6.106, 15.235], [8.329, 4.465, 21.967], [5.619, 2.768, 18.617], [6.86, 1.09, 20.556], [2.171, 6.846, 19.147], [9.219, 9.578, 13.387], [7.091, 2.904, 22.45], [9.722, 6.198, 21.98], [4.247, 1.092, 20.606], [4.448, 6.18, 22.491], [1.432, 2.98, 17.038], [3.123, 1.288, 22.253], [0.44, 2.785, 18.802], [10.536, 4.516, 16.803], [9.772, 9.898, 18.583], [7.973, 10.259, 12.907], [7.891, 1.349, 13.056], [6.425, 2.208, 13.984], [3.183, 8.375, 14.449], [1.891, 7.438, 14.305], [0.25, 9.786, 13.678], [3.653, 1.152, 14.158], [9.384, 0.661, 17.216], [9.716, 6.648, 12.155], [0.561, 8.448, 14.388], [0.413, 1.974, 14.687], [5.216, 4.562, 16.633], [4.417, 0.829, 15.382], [3.198, 2.37, 17.867], [2.49, 4.769, 17.48]]}, "run_times": ["melt and quench of 2 cells with the learned potential PET-MAD, 64 runs (161 atoms): 1,880 to 5,848 s each on 4 vCPUs (AMD EPYC, Intel Xeon).", "r²SCAN relaxation, 127 runs (161 atoms): 128 to 845 s each on 16 vCPUs (AMD EPYC, Intel Xeon).", "HSE06 single point, 4 runs (161 atoms): 317 to 617 s each on 16 vCPUs (AMD EPYC)."]}